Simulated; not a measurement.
{"formula": "SrNiSi2O6", "space_group": "C2/c", "property": "refractive index and optical absorption", "method": {"name": "r²SCAN+U by independent particles, moved to HSE06's gap, without excitons, local fields, phonons or spin–orbit coupling", "program": "dft", "known_error": "We have no test on magnets, and in our tests on 54 other crystals with direct gaps over 1.2 eV, it missed the refractive index measured below the gap by 3% on average."}, "notes": ["In a magnet one shift for all transitions is crude, and those within an ion's own shell, which colour many such crystals, are missing.", "The onsets share the error of HSE06's gap. In our tests on 44 magnetic insulators of 3d metals, HSE06 missed the measured gap, mostly an edge of absorption, by 0.7 eV on average, and was usually too wide.", "The remaining notes are on the crystal's structure and ground state.", "In our tests on oxides of divalent Mn or Ni, the gap in r²SCAN with a U was mostly too narrow, by up to 1.8 eV.", "r²SCAN+U can choose the wrong magnetic order, or give one to a crystal that really has none."], "values": {"refractive_index_at_long_wavelengths": 1.72, "electronic_permittivity": 2.95, "refractive_index_at_589_nm": 1.73, "refractive_index_at_589_nm_by_polarisation": {"at 33° from c": 1.72, "along b": 1.74, "at 47° from a": 1.75}, "birefringence_at_long_wavelengths": 0.031, "birefringence_at_589_nm": 0.032, "abbe_number": 66, "onset_of_direct_absorption_at_1_per_μm_eV": 5.91, "onset_above_band_gap_eV": 0.13, "onset_of_direct_absorption_at_10_per_μm_eV": 7.01, "direct_absorption_at_589_nm_per_μm": 0, "efficiency_of_an_ideal_solar_cell_0.5_μm_thick_by_direct_absorption_percent": 0.0}, "structure": {"cell": {"a": 9.822, "b": 9.184, "c": 5.261, "beta": 104.9}, "sites": [["Sr", "4e", 0, 0.1992, 0.25], ["Ni", "4e", 0, 0.5921, 0.25], ["Si", "8f", 0.2166, 0.0909, 0.7892], ["O", "8f", 0.1145, 0.4215, 0.1361], ["O", "8f", 0.1463, 0.2461, 0.7085], ["O", "8f", 0.1531, 0.0151, 0.0226]], "relaxed_in": "r²SCAN+U (U = 2.4 eV on Ni)", "starting_structure": "a calculated one from the Open Quantum Materials Database"}, "ground_state": {"method": "r²SCAN+U", "program": "dft", "energy_above_hull_meV_per_atom": 0, "magnetic_order": "antiferromagnetic"}, "notes_on_the_results": {"notes": ["Every transition is moved up by 1.30 eV, which makes the least direct gap 5.83 eV, as in HSE06. The band gap in HSE06 is 5.78 eV, and without phonons nothing is absorbed between the two.", "The transition across r²SCAN+U's least direct gap is forbidden or nearly so: its Kane energy 2|p|²/m is under 0.01 eV. The first transition at that point whose mean Kane energy is 1 eV or more lies 1.96 eV higher.", "Some polarisation reaches 1 per μm at 5.89 eV, and at 6.01 eV all of them do, a spread of 0.12 eV. The first polarisation lies nearly perpendicular to the bc plane and the last at 5° from c, 82° apart.", "Up to 13 eV, the mean ε₂, smoothed, has peaks of 0.86 at 7.2 eV and 3.4 at 11.7 eV."]}, "run_times": {"this_property": ["HSE06 single point with band energies (40 atoms, 12 k-points, bands at 6 k-points, spin-polarised): 78 s on 16 vCPUs (AMD EPYC).", "r²SCAN+U single point with independent-particle optics, 2 runs (40 atoms, 90 k-points, spin-polarised): 61 s (1 k-point for the optics, 109 empty bands) and 43 min (146 empty bands) on 16 vCPUs (AMD EPYC).", "Together these used 12 vCPU-hours."]}}